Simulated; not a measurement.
{"formula": "Ca2CuZn2P3", "space_group": "P6_3/mmc", "property": "refractive index and optical absorption", "method": {"name": "r²SCAN by independent particles, moved to HSE06's gap, without excitons, local fields, phonons or spin–orbit coupling", "program": "dft", "known_error": "In our tests on 54 crystals with direct gaps over 1.2 eV, it missed the refractive index measured below the gap by 3% on average, while Abbe numbers were about a quarter too high, and absorption near the edge was often only half the measured."}, "notes": ["The onsets share the error of HSE06's gap. In our tests on 80 compounds of Cu or Ag, HSE06 missed the measured gap by 0.35 eV on average, and was usually too narrow."], "caution": "Some of these results are doubtful; see the notes after them.", "values": {"refractive_index_at_long_wavelengths": 3.09, "electronic_permittivity": 9.56, "refractive_index_at_589_nm": 3.57, "refractive_index_at_589_nm_by_polarisation": {"across c": 3.63, "along c": 3.45}, "birefringence_at_long_wavelengths": 0.097, "birefringence_at_589_nm": 0.185, "abbe_number": null, "onset_of_direct_absorption_at_1_per_μm_eV": 2.33, "onset_above_band_gap_eV": 1.45, "onset_of_direct_absorption_at_10_per_μm_eV": 2.78, "direct_absorption_at_589_nm_per_μm": 0.37, "efficiency_of_an_ideal_solar_cell_0.5_μm_thick_by_direct_absorption_percent": 6.7}, "structure": {"cell": {"a": 4.014, "c": 21.466}, "sites": [["Ca", "4e", 0, 0, 0.1586], ["Cu", "2c", "1/3", "2/3", 0.25], ["Zn", "4f", "1/3", "2/3", 0.5425], ["P", "2d", "1/3", "2/3", 0.75], ["P", "4f", "1/3", "2/3", 0.075]], "relaxed_in": "r²SCAN", "starting_structure": "a measured one from the Crystallography Open Database"}, "ground_state": {"method": "r²SCAN", "program": "dft", "energy_above_hull_meV_per_atom": 0, "magnetic_order": "none"}, "notes_on_the_results": {"notes": ["Every transition is moved up by 0.53 eV, which makes the least direct gap 1.28 eV, as in HSE06. The band gap in HSE06 is 0.88 eV, and without phonons nothing is absorbed between the two.", "The transition across r²SCAN's least direct gap, at Γ, is forbidden or nearly so: its Kane energy 2|p|²/m is under 0.01 eV. The first transition at that point whose mean Kane energy is 1 eV or more lies 1.19 eV higher.", "Direct absorption that is under 1 per μm, but can still matter in a thick piece, begins at the least direct gap of 1.28 eV.", "Some polarisation reaches 1 per μm at 2.27 eV, and at 2.76 eV all of them do, a spread of 0.49 eV. By axis, it is first reached at 2.27 eV across c and 2.76 eV along c.", "Up to 8 eV, the mean ε₂, smoothed, has peaks of 17 at 3.4 eV and 17 at 4.5 eV.", "Light of 589 nm lies above the direct gap, so the index there is the real part of a complex one, which we haven't tested and which can change fast with the wavelength. The mean index rises by 0.5872 from 656 to 486 nm, for an Abbe number of 4.4, which doesn't count, since the crystal absorbs at or near those wavelengths.", "Sunlight (AM1.5G) offers 52.1 mA/cm² above the band gap of 0.88 eV, of which a film 500 nm thick on a mirror, with no reflection at its front, absorbs 13.0. With only the radiative loss of a perfect absorber with that gap, a film's efficiency would be 6.7%. That counts only direct absorption. With so indirect a gap a real film also absorbs with a phonon's help, as silicon does, and could be far more efficient.", "The remaining notes are on the crystal's structure and ground state.", "In r²SCAN, a gap as narrow as this crystal's is often half the real one, or less."]}, "run_times": {"this_property": ["HSE06 single point with band energies (16 atoms, 98 k-points, bands at 1 k-point): 2.3 min on 16 vCPUs (Intel Xeon).", "r²SCAN single point with independent-particle optics, 2 runs (16 atoms, 162 k-points): 15 s (1 k-point for the optics, 43 empty bands) and 6.9 min (79 empty bands) on 4 vCPUs (AMD EPYC).", "Together these used 65 vCPU-minutes."]}}